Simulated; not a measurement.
{"formula": "C28H22N2O18Sm2", "space_group": "P-1", "property": "Bader charges", "method": {"name": "r²SCAN+rVV10, with Bader's analysis of the density", "program": "our DFT code", "known_error": "In our tests on ten compounds of lanthanides with 4f in the core, our DFT code's charge on the lanthanide was 0.03 to 0.08 e higher than VASP's, and no other element's differed by more."}, "notes": ["Sites are numbered by element in the order of the structure's list, and are given only where an element's atoms differ by 0.05 e or more.", "A Bader charge is not an oxidation state: in a salt it's usually smaller, and in an alloy it also counts how the atoms share the space.", "Our own script averages the atoms' charges, and gives any maximum of the density on a bond between two like atoms of a non-metal or metalloid to those atoms.", "The remaining notes are on the crystal's structure and ground state.", "Sm is calculated as trivalent, with its 4f electrons held in the core, so their moment and levels are left out. Its PAW file is pslibrary's, regenerated with an added f projector that was set by agreement with VASP.", "Sm's empty 4f level may really lie below the conduction band, and narrow the gap.", "The gap in r²SCAN+rVV10 is usually too narrow, unless a real 4f level lies inside it."], "structure": {"cell": {"a": 7.218, "b": 8.42, "c": 11.875, "alpha": 74.45, "beta": 87.19, "gamma": 85.75}, "sites": [["N", "2i", 0.0102, 0.2074, 0.0659], ["H", "2i", 0.0885, 0.1143, 0.5622], ["H", "2i", 0.062, 0.1008, 0.3551], ["H", "2i", 0.1059, 0.3753, 0.8492], ["H", "2i", 0.0941, 0.305, 0.5313], ["H", "2i", 0.1387, 0.7251, 0.7969], ["H", "2i", 0.1827, 0.1319, 0.9399], ["H", "2i", 0.2072, 0.1582, 0.7176], ["H", "2i", 0.3635, 0.7515, 0.9133], ["H", "2i", 0.3937, 0.9537, 0.0837], ["H", "2i", 0.4152, 0.1343, 0.7429], ["H", "2i", 0.4283, 0.385, 0.9261], ["Sm", "2i", 0.3007, 0.6888, 0.496], ["C", "2i", 0.0217, 0.8007, 0.8186], ["C", "2i", 0.0424, 0.6273, 0.1324], ["C", "2i", 0.073, 0.4833, 0.3416], ["C", "2i", 0.0903, 0.1015, 0.2648], ["C", "2i", 0.1145, 0.7014, 0.0218], ["C", "2i", 0.1618, 0.1215, 0.0326], ["C", "2i", 0.1603, 0.5584, 0.2243], ["C", "2i", 0.2401, 0.9983, 0.235], ["C", "2i", 0.2774, 0.0229, 0.1128], ["C", "2i", 0.3058, 0.6946, -0.0004], ["C", "2i", 0.3535, 0.5572, 0.2048], ["C", "2i", 0.4066, 0.0429, 0.5148], ["C", "2i", 0.4228, 0.62, 0.0911], ["C", "2i", 0.4885, 0.4799, 0.3], ["O", "2i", 0.0178, 0.2132, 0.5733], ["O", "2i", 0.0844, 0.5714, 0.655], ["O", "2i", 0.164, 0.478, 0.4311], ["O", "2i", 0.2652, 0.9584, 0.5345], ["O", "2i", 0.2924, 0.1203, 0.7811], ["O", "2i", 0.335, 0.89, 0.3094], ["O", "2i", 0.4071, 0.1898, 0.517], ["O", "2i", 0.4284, 0.6546, 0.7011], ["O", "2i", 0.4819, 0.4464, 0.6218]], "relaxed_in": "r²SCAN+rVV10", "starting_structure": "a measured one from the Crystallography Open Database"}, "values": {"mean_charges_e": {"N": -1.38, "H": 0.3, "Sm": 2.33, "C": 0.51, "O": -1.27}, "charges_of_unlike_sites_e": {"H1": 0.63, "H2": 0.09, "H3": 0.1, "H4": 0.64, "H5": 0.16, "H6": 0.19, "H7": 0.59, "H8": 0.11, "H9": 0.09, "H10": 0.62, "H11": 0.06, "C1": 0.41, "C2": -0.01, "C3": 1.74, "C4": 0.02, "C5": 0.31, "C6": 0.36, "C7": 0.0, "C8": 0.88, "C9": 0.0, "C10": -0.01, "C11": -0.02, "C12": 1.75, "C13": 0.0, "C14": 1.74, "O1": -1.28, "O2": -1.28, "O3": -1.29, "O4": -1.28, "O5": -1.23, "O6": -1.27, "O7": -1.26, "O8": -1.24, "O9": -1.29}, "mean_basin_volumes_Å3": {"N": 11.8, "H": 4.4, "Sm": 14.5, "C": 9.2, "O": 15.4}}, "ground_state": {"method": "r²SCAN+rVV10", "program": "our DFT code", "energy_above_hull_meV_per_atom": 171, "magnetic_order_without_4f_moments": "none"}, "run_times": {"this_property": ["Our DFT code, r²SCAN+rVV10 single point with Bader charges (72 atoms, 72 k-points): 66 s on 16 vCPUs (AMD EPYC)."]}}